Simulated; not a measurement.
{"series": "CH3OH* + O* → CH3O* + OH* on Ru(0001)", "what_changes": "the layer that covers the face", "about": "These values are gathered from the members' own records, and the series may have further members that aren't given here. A pair of members is compared in the methods that have both. The methods disagree on it if two put it in opposite orders, each by more than any stated margin, and it's otherwise too close to tell if one is within that margin. Signs are counted likewise. A percentage is null where the mean size is within the margin. Agreement between methods doesn't show that they're right.", "quantities": [{"quantity": "the top above the reactants, in eV", "methods_and_checks": ["Plane-wave PAW DFT. rev-vdW-DF2 made the structures and vibrations, from starts that learned potentials proposed, and r²SCAN+rVV10, optB88-vdW and RPBE are single points on those structures. optB88-vdW is close kin to rev-vdW-DF2, so their agreement shows little. RPBE has no dispersion, so it binds large fragments too weakly, to the slab and to each other. A star marks what is adsorbed. Energies are electronic, with no zero-point energy unless they say so. PET-MAD ran with D3 dispersion. A covered cell keeps its whole layer, and no barrier to getting through that is counted. Against 15 barriers of small molecules on Ru, Rh, Ir and NiAl, derived from measurements (three are those of functionals that match molecular beams, one of them RPBE), the mean absolute error was 0.41 eV (46% of the mean size) in rev-vdW-DF2, 0.50 (55%) in r²SCAN+rVV10, 0.35 (39%) in optB88-vdW and 0.16 (18%) in RPBE. On average rev-vdW-DF2 put the 7 from the gas 0.56 eV (77%) too low, the 5 splittings on the surface 0.29 eV (31%) too low and the 3 recombinations 0.28 eV (22%) too high. In rev-vdW-DF2, 29 differences between them of over 0.2 eV (0.87 on average) were 58% off, and 86% had the right sign. So rev-vdW-DF2 missed our pass mark (0.2 eV and 25%, with differences under 50% off and 85% right in sign). RPBE met it. Trends between faces are barely tested. No measured case had a halogen, a precursor or a large ligand, or was on Mo or a silicide. That check is of clean faces. Among spectators only two values were checked, water's binding among O on Ru and CO's barrier to burning among O on Rh (with 0.44 of a layer, against the measured 0.5), and the mean absolute error was 0.18 eV (20% of the mean size) in rev-vdW-DF2, 0.33 (37%) in r²SCAN+rVV10, 0.18 (21%) in optB88-vdW and 0.27 (30%) in RPBE. These are too few for a pass."], "members": [{"member": "none", "rev-vdW-DF2": 0.47, "r²SCAN+rVV10": 0.56, "optB88-vdW": 0.48, "RPBE": 0.53}, {"member": "O*, 6 in the cell, or 5.9 a nm²", "rev-vdW-DF2": 0.36, "r²SCAN+rVV10": 0.39, "optB88-vdW": 0.38, "RPBE": 0.44}, {"member": "O*, 10 in the cell, or 9.8 a nm²", "rev-vdW-DF2": 0.39, "r²SCAN+rVV10": 0.39, "optB88-vdW": 0.4, "RPBE": 0.5}, {"member": "O*, 12 in the cell, or 11.8 a nm²", "rev-vdW-DF2": 0.52, "r²SCAN+rVV10": 0.58, "optB88-vdW": 0.54, "RPBE": 0.66}], "agreement": {"margin": 0.05, "all methods but RPBE": {"on_each_member's_sign": {"agree": 4, "disagree": 0}, "on_each_pair's_order": {"agree": 4, "disagree": 0, "too_close_to_tell": 2}}, "all methods": {"on_each_member's_sign": {"agree": 4, "disagree": 0}, "on_each_pair's_order": {"agree": 3, "disagree": 0, "too_close_to_tell": 3}}, "r²SCAN+rVV10 against rev-vdW-DF2": {"on_each_member's_sign": {"agree": 4, "disagree": 0}, "on_each_pair's_order": {"agree": 4, "disagree": 0, "too_close_to_tell": 2}, "mean_difference": 0.045, "mean_absolute_difference_as_percent_of_the_mean_size": 10.3, "mean_absolute_difference_in_changes_between_members_as_percent_of_their_mean_size": 53.6}, "optB88-vdW against rev-vdW-DF2": {"on_each_member's_sign": {"agree": 4, "disagree": 0}, "on_each_pair's_order": {"agree": 4, "disagree": 0, "too_close_to_tell": 2}, "mean_difference": 0.015, "mean_absolute_difference_as_percent_of_the_mean_size": 3.4, "mean_absolute_difference_in_changes_between_members_as_percent_of_their_mean_size": 7.1}, "RPBE against rev-vdW-DF2": {"on_each_member's_sign": {"agree": 4, "disagree": 0}, "on_each_pair's_order": {"agree": 3, "disagree": 0, "too_close_to_tell": 3}, "mean_difference": 0.0975, "mean_absolute_difference_as_percent_of_the_mean_size": 22.4, "mean_absolute_difference_in_changes_between_members_as_percent_of_their_mean_size": 48.2}}}]}